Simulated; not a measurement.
{"formula": "C9H22ClNO6", "space_group": "P-1", "property": "electric field gradients and quadrupole couplings", "method": {"name": "r²SCAN+rVV10", "program": "dft", "known_error": "In our tests on 74 crystals, 83 quadrupole couplings of various elements lay typically 10% from the measured ones, and within 25% four times in five, though small ones can be far off."}, "notes": ["The gradients are for atoms at rest. Vzz is the tensor's principal value of largest size. A coupling is the size of eQVzz/h, for the isotope's tabulated quadrupole moment Q (Stone, IAEA, INDC(NDS)-0833, 2021). A site's number counts its element's sites in the structure's order.", "Our tests had no ²H, and no ¹⁴N in a molecule. Where water or a CH₃, NH₃ or NH₄ group turns, a measured coupling is an average, and can be far smaller.", "The remaining notes are on the crystal's structure and ground state.", "In a crystal of molecules, the gap in r²SCAN+rVV10 was typically 35 to 45% narrower than by G₀W₀ in our tests."], "caution": "Some of these results are doubtful; see the notes after them.", "structure": {"cell": {"a": 6.833, "b": 8.126, "c": 10.988, "alpha": 91.97, "beta": 102.68, "gamma": 90.72}, "sites": [["C", "2i", 0.0392, 0.4973, 0.2413], ["C", "2i", 0.0791, 0.8605, 0.6271], ["C", "2i", 0.0983, 0.2128, 0.1472], ["C", "2i", 0.1069, 0.2466, 0.3819], ["C", "2i", 0.1143, 0.8092, 0.9278], ["C", "2i", 0.167, 0.6197, 0.3344], ["C", "2i", 0.1813, 0.4882, 0.7581], ["C", "2i", 0.2447, 0.2664, 0.0691], ["C", "2i", 0.3, 0.1539, 0.4308], ["H", "2i", 0.0553, 0.527, 0.1478], ["H", "2i", 0.0919, 0.8768, 0.5303], ["H", "2i", 0.1001, 0.3484, 0.4478], ["H", "2i", 0.117, 0.9215, 0.9864], ["H", "2i", 0.1131, 0.7435, 0.312], ["H", "2i", 0.1443, 0.0929, 0.184], ["H", "2i", 0.1538, 0.5971, 0.4296], ["H", "2i", 0.196, 0.0576, 0.7239], ["H", "2i", 0.2144, 0.798, 0.673], ["H", "2i", 0.219, 0.8311, 0.8678], ["H", "2i", 0.225, 0.367, 0.7952], ["H", "2i", 0.2161, 0.3907, 0.0359], ["H", "2i", 0.2272, 0.1824, -0.013], ["H", "2i", 0.2828, 0.3529, 0.2808], ["H", "2i", 0.2725, 0.5797, 0.8209], ["H", "2i", 0.3008, 0.7088, 0.0588], ["H", "2i", 0.2947, 0.1101, 0.5232], ["H", "2i", 0.3128, 0.0469, 0.3703], ["H", "2i", 0.3562, 0.5245, 0.6434], ["H", "2i", 0.4098, 0.6957, 0.2794], ["H", "2i", 0.4732, 0.152, 0.1619], ["H", "2i", 0.5064, 0.3127, 0.5186], ["O", "2i", 0.0604, 0.0158, 0.6871], ["O", "2i", 0.1732, 0.6737, 0.0046], ["O", "2i", 0.2152, 0.4976, 0.6349], ["O", "2i", 0.3748, 0.6077, 0.3309], ["O", "2i", 0.4432, 0.2668, 0.1423], ["O", "2i", 0.4707, 0.2575, 0.4359], ["N", "2i", 0.1293, 0.3275, 0.2625], ["Cl", "2i", 0.4991, 0.8893, 0.1876]], "relaxed_in": "r²SCAN+rVV10", "starting_structure": "a measured one from the Crystallography Open Database"}, "values": {"sites": {"C1": {"Vzz_1e21_V_per_m2": 4.07, "asymmetry": 0.2}, "C2": {"Vzz_1e21_V_per_m2": 3.56, "asymmetry": 0.38}, "C3": {"Vzz_1e21_V_per_m2": 4.01, "asymmetry": 0.17}, "C4": {"Vzz_1e21_V_per_m2": 4.16, "asymmetry": 0.2}, "C5": {"Vzz_1e21_V_per_m2": 3.45, "asymmetry": 0.35}, "C6": {"Vzz_1e21_V_per_m2": 4.14, "asymmetry": 0.36}, "C7": {"Vzz_1e21_V_per_m2": 3.81, "asymmetry": 0.48}, "C8": {"Vzz_1e21_V_per_m2": 3.57, "asymmetry": 0.43}, "C9": {"Vzz_1e21_V_per_m2": 3.57, "asymmetry": 0.43}, "H1": {"Vzz_1e21_V_per_m2": 2.53, "asymmetry": 0.08, "isotope": "2H", "quadrupole_coupling_size_MHz": 0.175, "highest_NQR_line_MHz": 0.135}, "H2": {"Vzz_1e21_V_per_m2": 2.57, "asymmetry": 0.08, "isotope": "2H", "quadrupole_coupling_size_MHz": 0.177, "highest_NQR_line_MHz": 0.137}, "H3": {"Vzz_1e21_V_per_m2": 2.57, "asymmetry": 0.09, "isotope": "2H", "quadrupole_coupling_size_MHz": 0.178, "highest_NQR_line_MHz": 0.137}, "H4": {"Vzz_1e21_V_per_m2": 2.68, "asymmetry": 0.06, "isotope": "2H", "quadrupole_coupling_size_MHz": 0.185, "highest_NQR_line_MHz": 0.142}, "H5": {"Vzz_1e21_V_per_m2": 2.55, "asymmetry": 0.09, "isotope": "2H", "quadrupole_coupling_size_MHz": 0.176, "highest_NQR_line_MHz": 0.136}, "H6": {"Vzz_1e21_V_per_m2": 2.57, "asymmetry": 0.1, "isotope": "2H", "quadrupole_coupling_size_MHz": 0.178, "highest_NQR_line_MHz": 0.138}, "H7": {"Vzz_1e21_V_per_m2": 2.61, "asymmetry": 0.07, "isotope": "2H", "quadrupole_coupling_size_MHz": 0.18, "highest_NQR_line_MHz": 0.138}, "H8": {"Vzz_1e21_V_per_m2": 3.58, "asymmetry": 0.16, "isotope": "2H", "quadrupole_coupling_size_MHz": 0.247, "highest_NQR_line_MHz": 0.195}, "H9": {"Vzz_1e21_V_per_m2": 2.68, "asymmetry": 0.07, "isotope": "2H", "quadrupole_coupling_size_MHz": 0.185, "highest_NQR_line_MHz": 0.142}, "H10": {"Vzz_1e21_V_per_m2": 2.72, "asymmetry": 0.05, "isotope": "2H", "quadrupole_coupling_size_MHz": 0.188, "highest_NQR_line_MHz": 0.144}, "H11": {"Vzz_1e21_V_per_m2": 2.56, "asymmetry": 0.07, "isotope": "2H", "quadrupole_coupling_size_MHz": 0.177, "highest_NQR_line_MHz": 0.136}, "H12": {"Vzz_1e21_V_per_m2": 2.62, "asymmetry": 0.05, "isotope": "2H", "quadrupole_coupling_size_MHz": 0.181, "highest_NQR_line_MHz": 0.138}, "H13": {"Vzz_1e21_V_per_m2": 2.62, "asymmetry": 0.05, "isotope": "2H", "quadrupole_coupling_size_MHz": 0.181, "highest_NQR_line_MHz": 0.138}, "H14": {"Vzz_1e21_V_per_m2": 2.54, "asymmetry": 0.01, "isotope": "2H", "quadrupole_coupling_size_MHz": 0.176, "highest_NQR_line_MHz": 0.132}, "H15": {"Vzz_1e21_V_per_m2": 2.64, "asymmetry": 0.05, "isotope": "2H", "quadrupole_coupling_size_MHz": 0.182, "highest_NQR_line_MHz": 0.139}, "H16": {"Vzz_1e21_V_per_m2": 3.76, "asymmetry": 0.16, "isotope": "2H", "quadrupole_coupling_size_MHz": 0.26, "highest_NQR_line_MHz": 0.205}, "H17": {"Vzz_1e21_V_per_m2": 2.64, "asymmetry": 0.08, "isotope": "2H", "quadrupole_coupling_size_MHz": 0.183, "highest_NQR_line_MHz": 0.141}, "H18": {"Vzz_1e21_V_per_m2": 2.64, "asymmetry": 0.04, "isotope": "2H", "quadrupole_coupling_size_MHz": 0.182, "highest_NQR_line_MHz": 0.139}, "H19": {"Vzz_1e21_V_per_m2": 3.99, "asymmetry": 0.16, "isotope": "2H", "quadrupole_coupling_size_MHz": 0.275, "highest_NQR_line_MHz": 0.217}, "H20": {"Vzz_1e21_V_per_m2": 3.26, "asymmetry": 0.15, "isotope": "2H", "quadrupole_coupling_size_MHz": 0.225, "highest_NQR_line_MHz": 0.177}, "H21": {"Vzz_1e21_V_per_m2": 3.57, "asymmetry": 0.16, "isotope": "2H", "quadrupole_coupling_size_MHz": 0.247, "highest_NQR_line_MHz": 0.195}, "H22": {"Vzz_1e21_V_per_m2": 3.4, "asymmetry": 0.17, "isotope": "2H", "quadrupole_coupling_size_MHz": 0.235, "highest_NQR_line_MHz": 0.186}, "O1": {"Vzz_1e21_V_per_m2": -16.7, "asymmetry": 0.95, "isotope": "17O", "quadrupole_coupling_size_MHz": 10.3, "highest_NQR_line_MHz": 2.76}, "O2": {"Vzz_1e21_V_per_m2": -17.4, "asymmetry": 0.85, "isotope": "17O", "quadrupole_coupling_size_MHz": 10.8, "highest_NQR_line_MHz": 2.92}, "O3": {"Vzz_1e21_V_per_m2": -17.6, "asymmetry": 0.86, "isotope": "17O", "quadrupole_coupling_size_MHz": 10.9, "highest_NQR_line_MHz": 2.94}, "O4": {"Vzz_1e21_V_per_m2": 15.2, "asymmetry": 0.95, "isotope": "17O", "quadrupole_coupling_size_MHz": 9.4, "highest_NQR_line_MHz": 2.51}, "O5": {"Vzz_1e21_V_per_m2": -16.3, "asymmetry": 0.95, "isotope": "17O", "quadrupole_coupling_size_MHz": 10.1, "highest_NQR_line_MHz": 2.7}, "O6": {"Vzz_1e21_V_per_m2": 16.0, "asymmetry": 0.98, "isotope": "17O", "quadrupole_coupling_size_MHz": 9.93, "highest_NQR_line_MHz": 2.64}, "N": {"Vzz_1e21_V_per_m2": -2.7, "asymmetry": 0.07, "isotope": "14N", "quadrupole_coupling_size_MHz": 1.34, "highest_NQR_line_MHz": 1.03}, "Cl": {"Vzz_1e21_V_per_m2": 3.79, "asymmetry": 0.68, "Vzz_axis": "at 29° to the line to its nearest atom, an H", "isotope": "35Cl", "quadrupole_coupling_size_MHz": 7.48, "highest_NQR_line_MHz": 4.01}}}, "ground_state": {"method": "r²SCAN+rVV10", "program": "dft", "energy_above_hull_meV_per_atom": 185, "magnetic_order": "none"}, "notes_on_the_results": {"notes": ["By Löwdin's projections, Cl's p orbital along the axis of Vzz holds 1.82 electrons, and the two across it 1.91 each on average. These counts move charge from anions to cations, so they compare only between sites with like neighbours, and to about 0.03 electron. In our tests an imbalance of under 0.2 electron followed the gradient poorly.", "Where the asymmetry is near 1, Vzz's sign and axis say little."]}, "run_times": {"this_property": ["r²SCAN+rVV10 single point with electric field gradients (78 atoms, 72 k-points): 27 s on 16 vCPUs (AMD EPYC).", "r²SCAN+rVV10 single point (78 atoms, 72 k-points): 45 s on 16 vCPUs (AMD EPYC).", "Together these used 19 vCPU-minutes."]}}